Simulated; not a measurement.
{"formula": "K2ScP2S7", "space_group": "P-1", "property": "spin–orbit splittings at the band edges", "method": {"name": "r²SCAN with spin–orbit coupling", "program": "dft", "known_error": "In our tests on 11 semiconductors with no atom heavier than tellurium, r²SCAN's split-off energies were typically 5% under the measured ones (in Carrier and Wei, arXiv:cond-mat/0403409), while its gaps are usually too narrow, and its spin splittings have had only one test against measurement (Sakano et al., arXiv:1205.3005)."}, "notes": ["The bands, and so the gap, were made self-consistent with spin–orbit coupling, with no atom moved.", "The crystal has an inversion, which with time reversal keeps every level twofold, so no band's spins are split.", "Coordinates of k are in the reciprocal axes of the conventional cell.", "The remaining notes are on the crystal's structure and ground state.", "The gap in r²SCAN+rVV10 is typically 20 to 30% too narrow, by our tests."], "caution": "The crystal's structure or ground state is in some doubt; see the notes after the results.", "values": {"r²SCAN_gap_without_the_coupling_eV": 2.45, "r²SCAN_gap_with_the_coupling_eV": 2.45, "valence_top_at": "near k = (0.13, 0.21, −0.29)", "conduction_bottom_at": "near k = (0.1, 0.33, 0.4)", "valence_spin_splitting_meV": 0, "valence_spin_splitting_coefficient_α_eV_Å": 0, "conduction_spin_splitting_meV": 0, "conduction_spin_splitting_coefficient_α_eV_Å": 0}, "structure": {"cell": {"a": 6.434, "b": 8.708, "c": 11.736, "alpha": 79.66, "beta": 74.67, "gamma": 69.25}, "sites": [["K", "2i", 0.072, 0.1402, 0.3371], ["K", "2i", 0.1253, 0.2172, 0.9296], ["Sc", "2i", 0.3954, 0.5271, 0.3364], ["P", "2i", 0.307, 0.273, 0.5831], ["P", "2i", 0.4843, 0.6059, 0.9272], ["S", "2i", 0.0232, 0.2039, 0.6436], ["S", "2i", 0.2086, 0.4618, 0.1885], ["S", "2i", 0.2253, 0.5258, 0.5676], ["S", "2i", 0.2549, 0.5871, 0.8443], ["S", "2i", 0.3994, 0.8166, 0.9985], ["S", "2i", 0.4764, 0.2113, 0.4161], ["S", "2i", 0.4843, 0.8069, 0.2987]], "relaxed_in": "r²SCAN+rVV10", "starting_structure": "a guess, made by putting other elements into another crystal's structure, and relaxing or resizing it with learned potentials"}, "ground_state": {"method": "r²SCAN+rVV10", "program": "dft", "energy_above_hull_meV_per_atom": 0, "magnetic_order": "none"}, "notes_on_the_results": {"notes": ["Without the coupling, neither edge is a threefold level that lies clear of the other bands, so no split-off energy is given.", "The remaining notes are on the crystal's structure and ground state.", "The crystal's relaxation moved far from the starting structure.", "The crystal's relaxation began in space group P1 with 24 atoms in the primitive cell, and ended within 0.03 Å of the higher symmetry of space group P-1."]}, "run_times": {"this_property": ["r²SCAN single point (24 atoms, 18 k-points): 10 s on 4 vCPUs (AMD EPYC).", "r²SCAN single point (24 atoms, 80 k-points): 25 s on 16 vCPUs (Intel Xeon).", "r²SCAN single point with band energies, 3 runs (24 atoms, 18 k-points): from 9 s (bands at 39 k-points) to 36 s (bands at 85 k-points) on 16 vCPUs, summing to 66 s.", "r²SCAN+SOC single point with band energies (24 atoms, 18 k-points, with a search for the band edges over many further k-points): 18 s on 16 vCPUs (AMD EPYC).", "Together these used 30 vCPU-minutes."]}}